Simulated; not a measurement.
{"formula": "Sr2TbAlSe5", "space_group": "Cmc2_1", "property": "point defect", "of": {"defect": "Se vacancy", "site": ["Se", "4a", 0, 0.4975, 0.9148]}, "method": {"name": "DD-RSH-CAM supercell at one k-point, with the atoms held where r²SCAN+rVV10 left them after a search in PBEsol, and corrected for its size", "program": "VASP 6.6.1, with our DFT code for the band gap and the permittivities, and pydefect 0.10.1 for the correction", "known_error": "Seven anion vacancies' levels were 0.2 eV from measured ones on average."}, "notes": ["Only the nearest neighbours are listed, so longer bonds may be left out.", "The remaining notes are on the crystal's structure and ground state.", "Tb is calculated as trivalent, with its 4f electrons held in the core, so their moment and levels are left out. Its PAW file is pslibrary's, regenerated with an added f projector that was set by agreement with VASP.", "The gap in r²SCAN+rVV10 is usually too narrow, but the 4f levels that are left out, above all Pr's and Tb's, can really lie inside a wide gap, and make the real one narrower still."], "caution": "Some of these results are doubtful; see the notes after them.", "structure": {"cell": {"a": 4.088, "b": 18.367, "c": 12.823}, "sites": [["Sr", "4a", 0, 0.1168, 0], ["Sr", "4a", 0, 0.1248, 0.3561], ["Tb", "4a", 0, 0.2064, 0.655], ["Al", "4a", 0, 0.4425, 0.2549], ["Se", "4a", 0, 0.0423, 0.6505], ["Se", "4a", 0, 0.2941, 0.0053], ["Se", "4a", 0, 0.3166, 0.3137], ["Se", "4a", 0, 0.356, 0.6761], ["Se", "4a", 0, 0.4975, 0.9148]], "relaxed_in": "r²SCAN+rVV10", "starting_structure": "a calculated one from the Alexandria database"}, "values": {"host_band_gap_eV": 2.89, "stable_charges": [2, 0], "further_charges_may_be_stable": true, "transition_levels": [{"charges": "+2/0", "above_valence_band_eV": 1.7, "below_conduction_band_eV": 1.19}]}, "ground_state": {"method": "r²SCAN+rVV10", "program": "our DFT code", "energy_above_hull_meV_per_atom": 8, "magnetic_order_without_4f_moments": "none"}, "notes_on_the_results": {"notes": ["Charges from +2 to 0 were calculated, in a supercell of 54 atoms whose images lie 11.0 Å apart. There, at one mean-value k-point, away from Γ, VASP relaxed eight defect structures with PBEsol, and then, with r²SCAN+rVV10, the best at each charge that the defect held. A relaxation stops, often at its first step in the second functional, once it is predicted to gain under 4 meV more in the first or 8 meV in the second, and that gain is counted. One that runs out of steps may have up to 50 meV left. The size correction (after Kumagai and Oba) uses a static permittivity of 12.5 to 13.1 by axis. Of three sites it is on the one that is lowest at a charge of +2, by 0.27 and 0.93 eV in PBEsol. Its other charges were started only there, and on another site its levels may differ. Of the five sites that Se has, only three were calculated.", "VASP then ran DD-RSH-CAM on three of the defect's structures and on the perfect cell, with the atoms held. Those are the states that were stable in r²SCAN or might become so, and the hybrid hasn't tested any other charge. The valence-band top is the perfect cell's highest level, moved by r²SCAN's step from its k-point to the true top, and the gap of 2.9 eV is DD-RSH-CAM's by our DFT code. The 4f electrons of Tb are held in the core, so any band edge, level or trapping that they would bring is left out. DD-RSH-CAM's share of exact exchange falls from 100% at short range to 18% at long range, which is the inverse of the crystal's electronic permittivity, and is half way between at 0.4 Å.", "As the Fermi level rises through the gap, the defect's charge goes from +2 to 0. (+2/0) lies 1.70 eV above the valence-band top and 1.19 eV below the conduction-band bottom. It takes more than one electron at once, but there the charge +1 lies 0.06 eV higher, so near that a negative U isn't shown. No negative state was found to be stable in the gap.", "Counting from the valence-band top, the study from r²SCAN+rVV10's energies, in HSE06's gap of 2.5 eV, has (+2/+1) at 1.24 eV; (+1/0) at 1.30 eV. That puts (+2/+1) 1.22 eV and (+1/0) 1.17 eV below HSE06's conduction-band bottom.", "At a charge of +2, one Al atom nearby moves 1.2 Å away from the site, and then has 4 Se at 2.38 to 2.61 Å. At a charge of 0, its nearest Al (at first 2.33 Å away) moves about 0.5 Å inwards.", "No run was made at a negative charge, since the search stops where PBEsol shows no level of the defect's own for more electrons, so such a state isn't ruled out."]}, "run_times": {"this_property": ["Our DFT code, r²SCAN DFPT permittivity and Born charges with their ground state (18 atoms, 40 k-points, 384-point k-mesh for the field's response in a reduced basis): 11 min on 16 vCPUs (Intel Xeon).", "Our DFT code, RPA@r²SCAN dielectric matrix at one q-point with its ground state (18 atoms, 3 k-points, 2,008 empty bands, 150 eV screening cutoff): 4.6 min on 16 vCPUs (Intel Xeon).", "Our DFT code, DD-RSH-CAM single point (18 atoms, 20 k-points): 3.7 min on 16 vCPUs (Intel Xeon).", "Our DFT code, r²SCAN single point, 2 runs (18 atoms): 32 s (20 k-points) and 84 s (80 k-points) on 4 vCPUs (Intel Xeon).", "Our DFT code, r²SCAN single point with band energies (18 atoms, 20 k-points, bands at 48 k-points): 29 s on 16 vCPUs (Intel Xeon).", "Our DFT code, r²SCAN single point with band energies, 2 runs (18 atoms): 26 s (20 k-points, bands at 9 k-points) and 61 s (81 k-points, bands at 4 k-points) on 4 vCPUs (Intel Xeon).", "Our DFT code, HSE06 single point (18 atoms, 20 k-points): 3.3 min on 16 vCPUs (Intel Xeon).", "Our DFT code, r²SCAN DFPT Γ-point phonons, permittivity and Born charges with their ground state (18 atoms, 40 k-points, 384-point k-mesh for the field's response in a reduced basis): 40 min on 16 vCPUs (Intel Xeon).", "pydefect, finite-size charge corrections, 10 runs: 2 to 3 s each on 4 vCPUs, summing to 23 s.", "Its runs, timed or not, include those on the perfect crystal, and the semilocal search for the defect's structures."]}}